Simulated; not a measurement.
{"formula": "In2ZrF6", "space_group": "C2/m", "property": "large polarons", "method": {"name": "r²SCAN+rVV10, by Fröhlich's model and Feynman's solution of it, from the band masses, the Born charges and the vibrations at Γ, with the response to a field in r²SCAN", "program": "dft", "known_error": "In our tests on six simple semiconductors and halides, the electrons' coupling lay within 20% of the value that follows from measurements in five (listed by Devreese, arXiv:cond-mat/0004497) and was half of it in CuCl (whose measured phonon we took from memory), and holes, edges of d or f bands and compounds of Pb, Bi or Po weren't tested."}, "notes": ["Spin–orbit coupling is left out. Where an edge is made of the levels of In, other than s levels, it can change that carrier's mass severalfold, and the other values change with the mass.", "Masses are in electron masses, at the polar phonons' energy from each band edge, and α is the Fröhlich coupling. The model leaves out short-range forces, which can trap a carrier whatever its α.", "Here k is in the reciprocal vectors of the cell that is given.", "The remaining notes are on the crystal's structure and ground state.", "The gap of a halide in r²SCAN+rVV10 is typically 25 to 35% too narrow, by our tests."], "caution": "Some of these results are doubtful; see the notes after them.", "values": {"electron_frohlich_coupling": null, "electron_polaron_binding_meV": null, "electron_polaron_mass_m_e": null, "hole_frohlich_coupling": null, "hole_polaron_binding_meV": null, "hole_polaron_mass_m_e": null, "mean_longitudinal_polar_phonon_meV": null}, "structure": {"cell": {"a": 6.785, "b": 7.546, "c": 6.791, "beta": 109.5}, "sites": [["In", "4i", 0.3603, 0, 0.6683], ["Zr", "2a", 0, 0, 0], ["F", "4i", 0.3088, 0, 0.0281], ["F", "8j", 0.0492, 0.1864, 0.2216]], "relaxed_in": "r²SCAN+rVV10", "starting_structure": "a calculated one from the Alexandria database"}, "ground_state": {"method": "r²SCAN+rVV10", "program": "dft", "energy_above_hull_meV_per_atom": 68, "magnetic_order": "none"}, "notes_on_the_results": {"notes": ["A vibration at Γ is too near zero to tell whether the crystal would distort. It lies at 21i cm⁻¹, and its kinetic energy is 100% F.", "ε∞ is 3.43. What follows is for the undistorted crystal, and leaves out any vibration that stays imaginary with the long wave's own field. By the others, 1/ε∞ − 1/ε₀, as a mean over directions, is 0.250. The longitudinal polar modes that screen most lie between 15 and 72 meV. One mean stands for them only roughly. Of all this, only ε∞ counts as a value.", "Electrons, at a point near k = (0.01, 0.76, 0.49): the conductivity mass is 1.7, and α uses ⟨√m⟩² = 1.9. Summed over the polar modes, α is 7.39, and with a mean phonon of 33 meV the length √(ħ/2mω) is 7.7 Å. The polaron is bound by 290 meV, and its mass is 69. With the band's anisotropy, the coupling is taken to add to the polaron's mass as α = 8.33 would in a round band. By direction and band, the masses run from about 0.99 to 3.8 or more, so one mass stands for them only roughly. The polaron's binding and mass are unsure, since so strongly coupled a carrier may well trap itself and hop, which a large polaron's model doesn't describe. None of these numbers for the electrons counts as a value, since the crystal may distort, and since in r²SCAN+rVV10 another valley at a point near k = (0.23, 0.35, 0.35), or a flat stretch of the band, lies within 0.05 eV of their edge, and the model leaves that out.", "Holes, at Γ: the conductivity mass is 1.0, and α uses ⟨√m⟩² = 1.0. Summed over the polar modes, α is 5.46, and with a mean phonon of 33 meV the length √(ħ/2mω) is 10.6 Å. The polaron is bound by 195 meV, and its mass is 5.3. With the band's anisotropy, the coupling is taken to add to the polaron's mass as α = 5.61 would in a round band. The polaron's mass is unsure, since at so strong a coupling it rises steeply with any error in α, and the carrier may trap itself. None of these numbers for the holes counts as a value, since the crystal may distort."]}, "run_times": {"this_property": ["r²SCAN+rVV10 finite-difference Γ-point phonons with their ground state (9 atoms, 63 k-points): 35 s on 16 vCPUs (AMD EPYC).", "r²SCAN DFPT permittivity and Born charges with their ground state (9 atoms, 63 k-points, further k-points of its own for the field's response): 14 s on 16 vCPUs (AMD EPYC).", "r²SCAN+rVV10 single point with band energies, 2 runs (9 atoms, 63 k-points): 8 s (bands at 105 k-points) and 11 s (bands at 393 k-points) on 16 vCPUs (AMD EPYC).", "r²SCAN+rVV10 single point with band energies, 3 runs (9 atoms, 63 k-points): from 5 s (bands at 1 k-point) to 8 s (bands at 15 k-points) on 4 vCPUs (AMD EPYC), summing to 20 s.", "Together these used 19 vCPU-minutes."]}}